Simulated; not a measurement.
{"material": "amorphous SiO₂/largely crystalline HfO₂ with an oxide layer of La", "family": "dipole layers between amorphous silica and largely crystalline hafnia", "design": {"dopant": "La", "codopant": null, "share": 50}, "added_cations_1e14_per_cm2": {"La": 7.26}, "method": "Learned potentials made this structure. NEP89 quenched the two films, and PET-MAD relaxed them, and then, with every mass set to 25 u, melted the middle of the stack at 5000 K, held it at 3200 K for 4.5 ps, cooled it to 1400 K in 9 ps and then to 100 K, and relaxed it. r²SCAN at 500 eV (PAW, Γ point, dipole correction) then relaxed it for up to 12 steps, towards 0.12 eV/Å. Atoms tagged 0 stayed where the potentials put them, and those tagged 2 moved as one body. The undoped stacks' and crystalline oxides' values were calculated beforehand in the DFT code, with the same PAW files. A threshold shift is the vacuum step of a blank, which is the same stack with a layer of HfO₂, less this stack's.", "check_against_measurements": "This method missed its check: for six elements, differences between mean shifts were 0.32 V off, where 0.25 was allowed and predicting no change gives 0.44. That supports a large change's direction, and not its size. The other quantities are unchecked.", "limits": "There is no silicon channel, gate metal or fixed charge, and the layer was put at the interface by hand. The potentials have no explicit long-range electrostatics. PET-MAD's energies favour large dipoles more than r²SCAN's do, so it probably exaggerates differences between layers. The slab's free faces can set its gap. The melt's height is fixed by an assumed volume for each oxide, which the added thickness mostly repeats.", "note": "This is one small glass. Its step scatters from glass to glass by 0.6 to 1.2 V, depending on the layer, so only the mean of many is a prediction. A state's shares are as the DFT code divides it among the atoms, and another division would give other shares.", "zero_of_the_shifts": "The blank only adds HfO₂ to HfO₂, which should shift nothing, yet its vacuum step lies 0.26 ± 0.05 V from that of the stack with no layer, for an unknown cause. So the zero of these shifts is unsure by about that much, and those from the blank were mostly more negative than the measured ones.", "threshold_shift_of_all_cells_V": {"mean": -0.573, "standard_error": 0.06, "cells": 127, "mean_from_the_stack_with_no_layer": -0.309}, "r2SCAN": {"vacuum_step_hafnia_less_silica_eV": -0.482, "slab_gap_eV": 4.298, "highest_filled_state_shares": {"O": 0.95, "Si": 0.01, "Hf": 0.03, "La": 0.01}, "lowest_empty_state_shares": {"O": 0.36, "Si": 0.04, "Hf": 0.03, "La": 0.57}, "threshold_shift_V": -1.424, "largest_force_left_eV_per_angstrom": 0.259, "dopants": {"La": {"effective_coordination_number": 5.67, "oxygen_bond_angstrom": 2.437, "share_of_its_oxygens_on_Si": 0.49, "share_of_its_oxygens_on_Hf": 0.57}}, "Si_O_Si_bridges": 40, "oxygens_on_one_Si": 16, "O_O_bonds": 0}, "structure_from_the_learned_potentials": {"cell_angstrom": [10.5, 10.5, 30.0], "elements": "O O O O O Si O Si O O O O Si O Si O Si O Si O O O O Si O Si Si Si O Si O O O Si O Si Si O Si Si O O Si O O Si O Si O O O O O O O Si Si O O O O Si O O O O O O Si O O Si O Hf O O O O Hf Hf O O Hf O O Hf O O Hf O Hf O O O O O Hf O Hf O O O O O O O Hf O O O Hf Hf Hf O O Hf O Hf Hf O O O Hf Hf Hf O O O O O O Hf Hf Hf O O Hf O O O O O O Hf O O La La La O O La La O La O O La O O La O O O", "tags": "00010111010101100110000000010110111000000010110111001100010111111011110112222121121122112121222212112222122121122112121222111122211211121111121211111111111111111111", "positions_angstrom": [[1.98, 3.914, 8.188], [7.871, 2.614, 8.306], [5.545, 5.747, 6.81], [5.445, 8.402, 10.786], [4.013, 0.08, 6.229], [5.258, 2.14, 15.203], [3.472, 4.884, 10.814], [2.01, 4.887, 11.555], [9.98, 6.447, 5.428], [3.028, 9.94, 15.507], [4.756, 4.007, 8.577], [6.922, 1.153, 11.759], [0.583, 4.335, 8.917], [7.284, 9.843, 9.739], [4.215, 9.161, 11.539], [0.914, 9.46, 9.167], [7.845, 2.907, 6.691], [3.599, 2.11, 15.576], [2.08, 10.415, 9.773], [8.814, 4.104, 6.169], [8.344, 1.584, 5.855], [6.611, 7.559, 8.487], [1.002, 4.284, 5.774], [5.262, 9.753, 6.846], [1.362, 9.98, 6.653], [8.335, 0.04, 6.377], [10.143, 5.045, 6.268], [10.144, 0.898, 15.676], [5.351, 8.254, 6.222], [7.537, 4.873, 11.582], [1.227, 1.387, 16.244], [2.798, 0.661, 8.481], [7.15, 7.948, 14.152], [7.929, 0.169, 10.961], [5.298, 2.109, 13.557], [9.176, 7.733, 6.066], [5.084, 4.227, 7.008], [10.095, 8.07, 7.363], [2.203, 3.553, 6.6], [0.196, 9.522, 7.718], [6.27, 3.27, 6.44], [4.989, 9.603, 8.433], [5.38, 1.588, 12.039], [9.394, 0.018, 7.633], [8.994, 1.246, 10.373], [4.772, 4.092, 10.235], [2.123, 1.965, 6.295], [1.732, 5.876, 14.441], [1.848, 9.91, 20.505], [6.082, 4.84, 10.831], [6.756, 10.362, 6.717], [8.835, 9.25, 5.448], [1.693, 3.512, 12.286], [1.846, 6.024, 12.752], [10.26, 2.956, 9.09], [2.582, 0.539, 6.882], [6.294, 7.138, 6.939], [2.98, 9.254, 10.515], [7.734, 7.048, 6.258], [2.857, 4.952, 15.11], [8.429, 3.764, 10.723], [2.483, 0.94, 15.226], [8.11, 6.375, 11.434], [1.879, 7.482, 14.943], [1.477, 0.806, 10.933], [10.331, 5.324, 7.871], [4.833, 2.589, 10.899], [0.911, 5.081, 10.326], [8.784, 2.667, 9.609], [9.713, 2.148, 14.697], [3.7, 4.014, 6.191], [6.087, 8.821, 9.357], [10.374, 7.209, 19.034], [1.76, 7.29, 23.044], [5.258, 0.608, 24.572], [0.01, 0.921, 22.746], [5.257, 3.415, 24.51], [3.415, 4.743, 18.778], [8.761, 2.04, 23.039], [1.557, 0.493, 18.851], [8.812, 2.195, 20.822], [1.758, 0.608, 24.567], [3.294, 3.335, 20.337], [1.087, 9.409, 17.575], [5.262, 8.668, 24.518], [5.261, 7.292, 23.049], [1.775, 7.436, 20.907], [1.759, 6.629, 17.268], [3.511, 9.956, 24.144], [1.784, 4.695, 20.785], [0.012, 9.958, 24.142], [10.05, 7.62, 13.657], [3.51, 0.922, 22.752], [8.761, 5.855, 24.569], [5.256, 5.854, 24.572], [7.014, 8.7, 22.567], [2.788, 8.417, 17.065], [0.01, 6.174, 22.75], [0.122, 3.503, 20.333], [7.347, 10.312, 19.211], [1.759, 5.854, 24.565], [3.51, 6.175, 22.749], [1.756, 3.415, 24.505], [7.01, 6.176, 22.757], [3.058, 2.066, 18.709], [3.504, 3.444, 22.555], [0.008, 4.704, 24.134], [5.233, 7.538, 20.935], [0.01, 8.695, 22.564], [5.239, 2.646, 20.698], [8.504, 6.233, 19.088], [3.506, 4.704, 24.136], [5.259, 2.04, 23.043], [3.449, 7.455, 18.891], [4.679, 7.864, 16.456], [7.011, 9.958, 24.148], [5.157, 10.068, 20.442], [1.759, 2.039, 23.036], [6.807, 8.774, 20.419], [1.763, 8.666, 24.513], [8.759, 3.416, 24.508], [0.005, 3.446, 22.551], [1.785, 6.116, 19.281], [8.794, 1.147, 18.859], [0.083, 8.622, 20.49], [8.677, 7.747, 20.881], [7.008, 3.449, 22.557], [7.01, 0.925, 22.758], [8.762, 8.667, 24.521], [0.295, 5.328, 15.085], [8.548, 5.865, 17.102], [7.008, 4.705, 24.141], [7.164, 3.512, 20.403], [3.599, 8.835, 20.401], [7.027, 7.612, 18.782], [8.765, 0.609, 24.569], [8.41, 7.846, 12.73], [1.725, 2.158, 20.92], [10.054, 10.24, 19.578], [6.662, 5.142, 19.428], [8.944, 4.733, 20.409], [3.519, 8.698, 22.562], [9.111, 0.872, 16.904], [8.761, 7.294, 23.05], [8.722, 9.697, 11.957], [7.676, 4.438, 13.138], [5.306, 0.957, 18.5], [0.228, 1.967, 12.4], [1.914, 3.866, 16.866], [5.75, 0.732, 15.859], [0.176, 2.101, 18.795], [10.195, 7.516, 16.232], [1.432, 9.008, 13.289], [3.816, 8.477, 12.922], [5.328, 9.134, 14.747], [4.609, 0.179, 11.959], [7.244, 2.488, 18.683], [5.255, 6.157, 17.949], [0.515, 4.631, 18.607], [6.08, 3.39, 15.783], [8.306, 4.097, 15.27], [3.445, 9.938, 18.422], [1.91, 0.916, 13.731], [10.352, 9.966, 14.965]]}, "structure_after_r2SCAN": {"cell_angstrom": [10.5, 10.5, 30.0], "elements": "O O O O O Si O Si O O O O Si O Si O Si O Si O O O O Si O Si Si Si O Si O O O Si O Si Si O Si Si O O Si O O Si O Si O O O O O O O Si Si O O O O Si O O O O O O Si O O Si O Hf O O O O Hf Hf O O Hf O O Hf O O Hf O Hf O O O O O Hf O Hf O O O O O O O Hf O O O Hf Hf Hf O O Hf O Hf Hf O O O Hf Hf Hf O O O O O O Hf Hf Hf O O Hf O O O O O O Hf O O La La La O O La La O La O O La O O La O O O", "tags": "00010111010101100110000000010110111000000010110111001100010111111011110112222121121122112121222212112222122121122112121222111122211211121111121211111111111111111111", "positions_angstrom": [[1.98, 3.914, 8.188], [7.871, 2.614, 8.306], [5.545, 5.747, 6.81], [5.446, 8.406, 10.771], [4.013, 0.08, 6.229], [4.797, 2.076, 15.017], [3.468, 4.844, 10.714], [2.054, 4.819, 11.504], [9.98, 6.447, 5.428], [2.819, 9.686, 15.294], [4.756, 4.007, 8.577], [6.803, 1.236, 11.631], [0.583, 4.335, 8.917], [7.25, 9.891, 9.656], [4.194, 9.105, 11.547], [0.914, 9.46, 9.167], [7.845, 2.907, 6.691], [3.149, 1.911, 15.265], [2.057, 10.454, 9.762], [8.814, 4.104, 6.169], [8.344, 1.584, 5.855], [6.611, 7.559, 8.487], [1.002, 4.284, 5.774], [5.262, 9.753, 6.846], [1.362, 9.98, 6.653], [8.335, 0.04, 6.377], [10.143, 5.045, 6.268], [9.811, 0.501, 15.326], [5.351, 8.254, 6.222], [7.457, 4.734, 11.612], [0.863, 0.929, 15.998], [2.798, 0.661, 8.481], [7.215, 7.83, 14.246], [7.834, 0.203, 10.92], [5.102, 2.248, 13.411], [9.176, 7.733, 6.066], [5.084, 4.227, 7.008], [10.095, 8.07, 7.363], [2.203, 3.553, 6.6], [0.196, 9.522, 7.718], [6.27, 3.27, 6.44], [4.989, 9.603, 8.433], [5.241, 1.549, 11.968], [9.394, 0.018, 7.633], [8.956, 1.239, 10.363], [4.698, 3.938, 10.203], [2.123, 1.965, 6.295], [1.74, 5.714, 14.292], [1.294, 9.393, 20.078], [6.033, 4.511, 10.878], [6.756, 10.362, 6.717], [8.835, 9.25, 5.448], [1.792, 3.466, 12.28], [1.96, 5.988, 12.644], [10.26, 2.956, 9.09], [2.582, 0.539, 6.882], [6.294, 7.138, 6.939], [2.958, 9.314, 10.54], [7.734, 7.048, 6.258], [2.896, 4.922, 15.091], [8.486, 3.768, 10.735], [2.162, 0.612, 14.998], [7.816, 6.29, 11.417], [1.656, 7.325, 14.748], [1.403, 0.905, 10.815], [10.331, 5.324, 7.871], [4.577, 2.393, 10.757], [0.9, 5.045, 10.333], [8.785, 2.669, 9.607], [9.521, 1.877, 14.468], [3.7, 4.014, 6.191], [6.083, 8.825, 9.344], [9.823, 6.735, 18.539], [1.201, 6.758, 22.54], [4.699, 0.075, 24.067], [-0.549, 0.388, 22.241], [4.698, 2.882, 24.005], [2.854, 4.264, 18.287], [8.202, 1.508, 22.535], [1.036, 0.07, 18.471], [8.246, 1.697, 20.326], [1.199, 0.075, 24.062], [2.73, 2.87, 19.85], [0.602, 8.946, 17.161], [4.702, 8.135, 24.013], [4.702, 6.759, 22.544], [1.223, 6.933, 20.424], [1.224, 6.217, 16.85], [2.952, 9.423, 23.639], [1.215, 4.201, 20.31], [-0.547, 9.425, 23.637], [9.942, 7.329, 13.256], [2.95, 0.389, 22.247], [8.201, 5.322, 24.065], [4.696, 5.321, 24.067], [6.455, 8.167, 22.062], [2.362, 8.012, 16.699], [-0.549, 5.641, 22.245], [-0.445, 3.017, 19.841], [6.8, 9.79, 18.686], [1.199, 5.321, 24.06], [2.95, 5.642, 22.245], [1.197, 2.882, 24.0], [6.45, 5.643, 22.252], [2.531, 1.602, 18.274], [2.944, 2.911, 22.05], [-0.552, 4.171, 23.629], [4.696, 7.016, 20.452], [-0.55, 8.162, 22.059], [4.695, 2.174, 20.166], [7.942, 5.763, 18.597], [2.947, 4.172, 23.631], [4.7, 1.507, 22.538], [2.938, 6.954, 18.44], [4.31, 7.536, 16.145], [6.452, 9.425, 23.643], [4.654, 9.556, 20.049], [1.2, 1.507, 22.531], [6.26, 8.229, 19.909], [1.204, 8.133, 24.008], [8.2, 2.883, 24.004], [-0.554, 2.913, 22.046], [1.252, 5.654, 18.814], [8.248, 0.633, 18.382], [-0.457, 8.133, 19.996], [8.12, 7.22, 20.376], [6.449, 2.916, 22.052], [6.451, 0.392, 22.253], [8.202, 8.134, 24.017], [0.325, 4.96, 14.651], [8.133, 5.383, 16.597], [6.449, 4.172, 23.636], [6.631, 3.053, 19.892], [3.071, 8.338, 19.941], [6.486, 7.098, 18.26], [8.206, 0.076, 24.064], [8.233, 7.78, 12.634], [1.16, 1.639, 20.404], [9.521, 9.777, 19.135], [6.139, 4.61, 18.797], [8.382, 4.255, 19.923], [2.96, 8.165, 22.057], [8.629, 0.405, 16.412], [8.202, 6.761, 22.545], [8.505, 9.662, 11.924], [7.589, 4.252, 13.137], [4.76, 0.53, 18.194], [0.163, 2.054, 12.295], [1.361, 3.528, 16.369], [5.387, 0.676, 15.58], [-0.402, 1.634, 18.317], [9.774, 7.19, 15.814], [1.283, 8.755, 12.982], [3.775, 8.298, 12.842], [5.219, 8.924, 14.708], [4.626, 0.064, 12.117], [6.751, 2.012, 18.18], [4.667, 5.476, 17.201], [-0.03, 4.154, 18.124], [5.435, 3.357, 15.758], [7.801, 3.531, 15.25], [2.928, 9.496, 18.088], [1.629, 0.622, 13.493], [10.044, 9.624, 14.542]]}, "run_times": ["melt and quench of 2 cells with the learned potential PET-MAD, 64 runs (164 atoms): 2,375 to 5,383 s each on 4 vCPUs (AMD EPYC, Intel Xeon).", "r²SCAN relaxation, 128 runs (164 atoms): 133 to 978 s each on 16 vCPUs (AMD EPYC, Intel Xeon).", "HSE06 single point, 4 runs (164 atoms): 462 to 799 s each on 16 vCPUs (AMD EPYC, Intel Xeon)."]}